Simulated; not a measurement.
{"formula": "Na2MoO4", "space_group": "Fd-3m", "property": "band gap under pressure", "method": {"name": "r²SCAN, from cells of slightly less and more volume with the shape and atoms relaxed, at 0 K", "program": "dft", "known_error": "In our tests of r²SCAN on nine mostly stiff crystals without moments, the gap's dE/d ln V was on average 1.0 eV from the measured one and its dE/dP 7 meV per GPa, though a soft crystal's error per GPa can be many times that."}, "notes": ["The remaining notes are on the crystal's structure and ground state.", "In a wide-gap oxide of Ti, V, Nb, Ta, Mo or W, the gap in r²SCAN is typically 0 to 15% below the measured edge of absorption, by our tests."], "caution": "Some of these results are doubtful; see the notes after them.", "values": {"gap_slope_with_pressure_meV_per_GPa": 15.6, "gap_slope_with_log_volume_eV": -0.94, "least_direct_gap_slope_with_log_volume_eV": -0.97, "hydrostatic_bulk_modulus_GPa": 59.8}, "structure": {"origin_choice": 2, "cell": {"a": 9.067}, "sites": [["Na", "16c", 0, 0, 0], ["Mo", "8b", 0.375, 0.375, 0.375], ["O", "32e", 0.2621, 0.2621, 0.2621]], "relaxed_in": "r²SCAN", "starting_structure": "a measured one from the Crystallography Open Database"}, "ground_state": {"method": "r²SCAN", "program": "dft", "energy_above_hull_meV_per_atom": 0, "band_gap_eV": 4.86, "magnetic_order": "none"}, "notes_on_the_results": {"notes": ["With 2% less and more volume (steps of 0.02 in ln V), and the shape and atoms relaxed, the pressure changes by +1.26 and −1.13 GPa, which is a bulk modulus of 59.8 GPa.", "The r²SCAN gap changes by +19 meV when squeezed and by −18 meV when stretched, so dE/d ln V is −0.94 eV and dE/dP is 15.6 meV per GPa.", "The least direct gap changes by +20 meV when squeezed and by −19 meV when stretched, so its dE/d ln V is −0.97 eV and its dE/dP is 16.3 meV per GPa.", "A slope of under 1 eV in the volume is within the method's error, so even its sign is unsure."]}, "run_times": {"this_property": ["r²SCAN relaxation in a fixed cell, 3 runs (14 atoms, 6×6×6 k-mesh): from 11 s (1 step) to 17 s (3 steps) on 4 vCPUs (AMD EPYC), summing to 45 s.", "r²SCAN single point with band energies, 3 runs (14 atoms, 4×4×4 k-mesh, bands at 24 k-points): 8 to 13 s each on 4 vCPUs (AMD EPYC), summing to 33 s.", "Together these used 5.2 vCPU-minutes."]}}